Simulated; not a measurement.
{"material": "KNbO₃/Sr₀.₅Ca₀.₅TiO₃ on DyScO₃(001)", "family": "junctions of perovskite oxides", "design": {"substrate": "DyScO3", "face": "001", "first": "KNbO3", "second": "Sr0.5Ca0.5TiO3"}, "junction": "KNbO₃/Sr₀.₅Ca₀.₅TiO₃ on DyScO₃(001)", "structure": "perovskite", "substrate": "DyScO₃", "face": "(001)", "method": {"program": "dft", "version": "0.2.0 for most permittivities and relaxations of superlattices", "settings": "PAW at 520 eV. Each layer is relaxed in r²SCAN as a strained bulk crystal. Its band edges are those of a dielectric-dependent hybrid, which is PBE0 with its share of exact exchange set once to the inverse of the layer's electronic permittivity in r²SCAN. r²SCAN adds the shifts from a finer k-mesh and from spin–orbit coupling. The potentials at the atoms of an r²SCAN superlattice line up the two layers, whose middles are held while the interfaces relax, and the barriers are the mean of its two interfaces'."}, "check_against_measurements": {"summary": "The barrier for holes was compared with five measured junctions (Schafranek et al., 2011; Treske et al., 2015; Baniecki et al., 2017; Kim et al., 2019; Hoffmann et al., 2026), which are too few for a verdict. Two of the five are photoemission values that their authors think 0.3 and 0.4 eV too small, and two more junctions were left out since laboratories disagree. Its mean error was 0.58 eV in a value, more than the measured values' mean size of 0.34 eV, and 0.43 eV in a change between two junctions, which beats predicting no change (0.73 eV) only through one of the five. Two barriers calculated as 1.1 eV were measured as 0.16 and 0.30 eV, and one calculated as −0.54 eV as 0.15 eV. HSE06, which hadn't been chosen beforehand, did better on the same five, with 0.37 eV in a value and 0.16 eV in a change. The barrier for electrons did worse than predicting no change, with a mean error of 1.2 eV on six junctions, whose values were derived from valence offsets and gaps, or from tunnelling fits that their authors call underestimates (Kim et al., 2017 and 2019; Cho et al., 2021). Alloys and the gaps are unchecked.", "properties": {"barrier for holes": {"bar": "missed, with too few cases, an error in a change of 0.43 eV, against a bar of 0.35 and 0.73 for predicting no change, and an error in a value of 0.58 eV, against a bar of 0.17", "least_change_taken_as_resolved": "0.75 eV"}}, "failed": {"barrier for electrons": "an error in a change of 0.83 eV, against a bar of 0.13 and 0.27 for predicting no change"}}, "warnings": "An alloy is one small ordered cell, the interfaces are undoped, and the atoms don't vibrate. Whether a layer could be grown, or would relax its strain, separate or take another structure, is untested. Each bulk layer keeps a centre of inversion, so a ferroelectric is calculated unpolarised. The superlattice's free planes can polarise. In five junctions with a titanate, barring their moves in the plane changed the r²SCAN line-up by up to 0.05 eV. Relaxed in the DFT code's r²SCAN, eleven alloys' lattice constants lay from 0.1% below to 0.8% above the interpolated ones, so an alloy's strains can be out by that much. Two B cations in equal amounts are in rock-salt order, whose gap may be far from a random alloy's. The layers share an AO plane at one interface and a BO₂ plane at the other, and the barriers are the mean of the two. Those planes leave no charge even where the cations' valences differ, so any electron gas is left out.", "definitions": "The barrier for electrons is the second layer's conduction edge less the first's, and that for holes is the first's valence edge less the second's. Of the four methods, the last is the result, and the only one that the check against measurements speaks of. The substrate only sets the lattice in the plane. Strain is positive under tension, against a lattice that in an alloy is interpolated linearly between calculated ones.", "barriers_from_the_first_layer_into_the_second_eV": {"r²SCAN": {"electrons": 0.615, "holes": -0.121}, "HSE06": {"electrons": 0.833, "holes": -0.138}, "dielectric-dependent hybrid": {"electrons": 0.767, "holes": -0.132}, "that hybrid with spin–orbit coupling": {"electrons": 0.8, "holes": -0.125}}, "calculated_alignment": "staggered (type II)", "layers": [{"material": "KNbO₃", "is_an_ordered_model_of_an_alloy": false, "strains_along_the_cell_vectors_in_the_plane_percent": [-1.5, -1.5], "principal_strains_in_the_plane_percent": [-1.5, -1.5], "strain_along_the_growth_percent": 0.59, "mean_bonds_A": {"Nb–O": 1.982}, "mean_B_O_B_angles_degrees": {"in the plane": 179.9, "across the plane": 179.9}, "electronic_permittivity_r2scan": 5.66, "share_of_exact_exchange": 0.177, "orbitals_of_the_edges_r2scan": {"valence": {"O 2p": 1.0}, "conduction": {"Nb 4d": 1.0}}, "gap_eV": {"r²SCAN": 1.985, "HSE06": 2.874, "dielectric-dependent hybrid": 3.001, "that hybrid with spin–orbit coupling": 2.956}, "structure_before_relaxing_A": {"symbols": ["O", "O", "O", "O", "O", "O", "O", "O", "O", "O", "O", "O", "Nb", "Nb", "Nb", "Nb", "K", "K", "K", "K"], "cell": [[5.567, 0.0, 0.0], [0.0, 5.567, 0.0], [0.0, 0.0, 8.064994]], "positions": [[1.252575, 1.530925, -0.201653], [4.036075, 1.252575, 0.201653], [1.530925, 4.314425, -0.201653], [4.314425, 4.036075, 0.201653], [0.27831, 0.0, 2.016248], [2.50519, 2.7835, 2.016248], [1.252575, 1.530925, 4.23415], [4.036075, 1.252575, 3.830843], [1.530925, 4.314425, 4.23415], [4.314425, 4.036075, 3.830843], [-0.27831, 0.0, 6.048745], [3.06181, 2.7835, 6.048745], [0.0, 0.0, 0.0], [2.7835, 2.7835, 0.0], [0.0, 0.0, 4.032497], [2.7835, 2.7835, 4.032497], [2.7835, 0.0, 2.016248], [0.0, 2.7835, 2.016248], [2.7835, 0.0, 6.048745], [0.0, 2.7835, 6.048745]]}, "structure_after_relaxing_A": {"symbols": ["O", "O", "O", "O", "O", "O", "O", "O", "O", "O", "O", "O", "Nb", "Nb", "Nb", "Nb", "K", "K", "K", "K"], "cell": [[5.567, 0.0, 0.0], [0.0, 5.567, 0.0], [0.0, 0.0, 8.039126]], "positions": [[1.390436, 1.39305, 8.038297], [4.173936, 1.39045, 0.000829], [1.393064, 4.17655, 8.038297], [4.176564, 4.17395, 0.000829], [0.000882, 0.000105, 2.009781], [2.782618, 2.783605, 2.009781], [1.390436, 1.39305, 4.020391], [4.173936, 1.39045, 4.018734], [1.393064, 4.17655, 4.020391], [4.176564, 4.17395, 4.018734], [5.566118, -0.000105, 6.029344], [2.784382, 2.783395, 6.029344], [0.0, -0.0, -0.0], [2.7835, 2.7835, -0.0], [0.0, -0.0, 4.019563], [2.7835, 2.7835, 4.019563], [2.783458, -8e-05, 2.009781], [4.2e-05, 2.78342, 2.009781], [2.783542, 8e-05, 6.029344], [-4.2e-05, 2.78358, 6.029344]]}}, {"material": "Sr₀.₅Ca₀.₅TiO₃", "is_an_ordered_model_of_an_alloy": true, "strains_along_the_cell_vectors_in_the_plane_percent": [1.92, 1.92], "principal_strains_in_the_plane_percent": [1.92, 1.92], "strain_along_the_growth_percent": -1.09, "mean_bonds_A": {"Ti–O": 1.972}, "mean_B_O_B_angles_degrees": {"in the plane": 164.4, "across the plane": 159.9}, "electronic_permittivity_r2scan": 5.7, "share_of_exact_exchange": 0.176, "orbitals_of_the_edges_r2scan": {"valence": {"O 2p": 0.996}, "conduction": {"O 2p": 0.021, "Ti 3d": 0.978}}, "gap_eV": {"r²SCAN": 2.479, "HSE06": 3.569, "dielectric-dependent hybrid": 3.636, "that hybrid with spin–orbit coupling": 3.631}, "structure_before_relaxing_A": {"symbols": ["O", "O", "O", "O", "O", "O", "O", "O", "O", "O", "O", "O", "Ti", "Ti", "Ti", "Ti", "Sr", "Ca", "Sr", "Ca"], "cell": [[5.567, 0.0, 0.0], [0.0, 5.567, 0.0], [0.0, 0.0, 7.637246]], "positions": [[1.252575, 1.530925, -0.190917], [4.036075, 1.252575, 0.190917], [1.530925, 4.314425, -0.190917], [4.314425, 4.036075, 0.190917], [0.27837, 0.0, 1.909311], [2.50513, 2.7835, 1.909311], [1.252575, 1.530925, 4.00954], [4.036075, 1.252575, 3.627706], [1.530925, 4.314425, 4.00954], [4.314425, 4.036075, 3.627706], [-0.27837, 0.0, 5.727934], [3.06187, 2.7835, 5.727934], [0.0, 0.0, 0.0], [2.7835, 2.7835, 0.0], [0.0, 0.0, 3.818623], [2.7835, 2.7835, 3.818623], [2.7835, 0.0, 1.909311], [0.0, 2.7835, 1.909311], [2.7835, 0.0, 5.727934], [0.0, 2.7835, 5.727934]]}, "structure_after_relaxing_A": {"symbols": ["O", "O", "O", "O", "O", "O", "O", "O", "O", "O", "O", "O", "Ti", "Ti", "Ti", "Ti", "Sr", "Ca", "Sr", "Ca"], "cell": [[5.567, 0.0, 0.0], [0.0, 5.567, 0.0], [0.0, 0.0, 7.641092]], "positions": [[1.259803, 1.525247, 7.339571], [4.070286, 1.285665, 0.107148], [1.496714, 4.281335, 7.533944], [4.307197, 4.041753, 0.301521], [0.25712, 0.203443, 1.910273], [2.452073, 2.673395, 1.910273], [1.259803, 1.525247, 4.122068], [4.070286, 1.285665, 3.713398], [1.496714, 4.281335, 3.927695], [4.307197, 4.041753, 3.519025], [5.30988, -0.203443, 5.730819], [3.114927, 2.893605, 5.730819], [0.0, 0.0, 0.0], [2.7835, 2.7835, 0.0], [0.0, 0.0, 3.820546], [2.7835, 2.7835, 3.820546], [2.803211, -0.06277, 1.910273], [0.006606, 2.672851, 1.910273], [2.763789, 0.06277, 5.730819], [-0.006606, 2.894149, 5.730819]]}}], "superlattice": {"thicknesses_A": {"KNbO₃": 22.1, "Sr₀.₅Ca₀.₅TiO₃": 24.8}, "atoms_held": [1, 3, 6, 8, 11, 14, 17, 20, 23, 26, 29, 31, 34, 36, 39, 42, 45, 48, 51, 53, 56, 59, 63, 66, 70, 73, 76, 79, 82, 85, 89, 92, 95, 98, 102, 105, 108, 111, 115, 118], "structure_before_relaxing_A": {"symbols": ["O", "O", "O", "O", "O", "O", "O", "O", "O", "O", "O", "O", "O", "O", "O", "O", "O", "O", "O", "O", "O", "O", "O", "O", "O", "O", "O", "O", "O", "O", "O", "O", "O", "Nb", "Nb", "Nb", "Nb", "Nb", "Nb", "Nb", "Nb", "Nb", "Nb", "Nb", "K", "K", "K", "K", "K", "K", "K", "K", "K", "K", "K", "O", "O", "O", "O", "O", "O", "O", "O", "O", "O", "O", "O", "O", "O", "O", "O", "O", "O", "O", "O", "O", "O", "O", "O", "O", "O", "O", "O", "O", "O", "O", "O", "O", "O", "O", "O", "O", "O", "O", "Ti", "Ti", "Ti", "Ti", "Ti", "Ti", "Ti", "Ti", "Ti", "Ti", "Ti", "Ti", "Ti", "Sr", "Sr", "Sr", "Ca", "Ca", "Ca", "Sr", "Sr", "Sr", "Sr", "Ca", "Ca", "Ca"], "cell": [[5.567, 0.0, 0.0], [0.0, 5.567, 0.0], [0.0, 0.0, 46.941146]], "positions": [[1.390436, 1.39305, 46.940317], [1.390436, 1.39305, 8.038297], [1.390436, 1.39305, 16.077423], [4.173936, 1.39045, 8.039955], [4.173936, 1.39045, 16.079081], [1.393064, 4.17655, 46.940317], [1.393064, 4.17655, 8.038297], [1.393064, 4.17655, 16.077423], [4.176564, 4.17395, 8.039955], [4.176564, 4.17395, 16.079081], [0.000882, 0.000105, 2.009781], [0.000882, 0.000105, 10.048907], [0.000882, 0.000105, 18.088033], [2.782618, 2.783605, 2.009781], [2.782618, 2.783605, 10.048907], [2.782618, 2.783605, 18.088033], [1.390436, 1.39305, 4.020391], [1.390436, 1.39305, 12.059517], [1.390436, 1.39305, 20.098643], [4.173936, 1.39045, 4.018734], [4.173936, 1.39045, 12.05786], [4.173936, 1.39045, 20.096986], [1.393064, 4.17655, 4.020391], [1.393064, 4.17655, 12.059517], [1.393064, 4.17655, 20.098643], [4.176564, 4.17395, 4.018734], [4.176564, 4.17395, 12.05786], [4.176564, 4.17395, 20.096986], [5.566118, 5.566895, 6.029344], [5.566118, 5.566895, 14.06847], [2.784382, 2.783395, 6.029344], [2.784382, 2.783395, 14.06847], [2.784382, 2.783395, 22.107596], [0.0, 0.0, 0.0], [0.0, 0.0, 8.039126], [0.0, 0.0, 16.078252], [2.7835, 2.7835, 8.039126], [2.7835, 2.7835, 16.078252], [0.0, 0.0, 4.019563], [0.0, 0.0, 12.058689], [0.0, 0.0, 20.097815], [2.7835, 2.7835, 4.019563], [2.7835, 2.7835, 12.058689], [2.7835, 2.7835, 20.097815], [2.783458, 5.56692, 2.009781], [2.783458, 5.56692, 10.048907], [2.783458, 5.56692, 18.088033], [4.2e-05, 2.78342, 2.009781], [4.2e-05, 2.78342, 10.048907], [4.2e-05, 2.78342, 18.088033], [2.783542, 8e-05, 6.029344], [2.783542, 8e-05, 14.06847], [5.566958, 2.78358, 6.029344], [5.566958, 2.78358, 14.06847], [5.566958, 2.78358, 22.107596], [1.259803, 1.525247, 23.716348], [1.259803, 1.525247, 31.35744], [1.259803, 1.525247, 38.998532], [4.070286, 1.285665, 24.125017], [4.070286, 1.285665, 31.766109], [4.070286, 1.285665, 39.407201], [4.070286, 1.285665, 0.107148], [1.496714, 4.281335, 23.910721], [1.496714, 4.281335, 31.551813], [1.496714, 4.281335, 39.192905], [4.307197, 4.041753, 24.31939], [4.307197, 4.041753, 31.960482], [4.307197, 4.041753, 39.601574], [4.307197, 4.041753, 0.301521], [0.25712, 0.203443, 25.928142], [0.25712, 0.203443, 33.569234], [0.25712, 0.203443, 41.210326], [2.452073, 2.673395, 25.928142], [2.452073, 2.673395, 33.569234], [2.452073, 2.673395, 41.210326], [1.259803, 1.525247, 28.139937], [1.259803, 1.525247, 35.781029], [1.259803, 1.525247, 43.422121], [4.070286, 1.285665, 27.731267], [4.070286, 1.285665, 35.372359], [4.070286, 1.285665, 43.013451], [1.496714, 4.281335, 27.945564], [1.496714, 4.281335, 35.586656], [1.496714, 4.281335, 43.227748], [4.307197, 4.041753, 27.536894], [4.307197, 4.041753, 35.177986], [4.307197, 4.041753, 42.819078], [5.30988, 5.363557, 22.107596], [5.30988, 5.363557, 29.748688], [5.30988, 5.363557, 37.38978], [5.30988, 5.363557, 45.030872], [3.114927, 2.893605, 29.748688], [3.114927, 2.893605, 37.38978], [3.114927, 2.893605, 45.030872], [0.0, -0.0, 24.017869], [0.0, -0.0, 31.658961], [0.0, -0.0, 39.300053], [2.7835, 2.7835, 24.017869], [2.7835, 2.7835, 31.658961], [2.7835, 2.7835, 39.300053], [2.7835, 2.7835, -0.0], [0.0, -0.0, 27.838415], [0.0, -0.0, 35.479507], [0.0, -0.0, 43.120599], [2.7835, 2.7835, 27.838415], [2.7835, 2.7835, 35.479507], [2.7835, 2.7835, 43.120599], [2.803211, 5.50423, 25.928142], [2.803211, 5.50423, 33.569234], [2.803211, 5.50423, 41.210326], [0.006606, 2.672851, 25.928142], [0.006606, 2.672851, 33.569234], [0.006606, 2.672851, 41.210326], [2.763789, 0.06277, 22.107596], [2.763789, 0.06277, 29.748688], [2.763789, 0.06277, 37.38978], [2.763789, 0.06277, 45.030872], [5.560394, 2.894149, 29.748688], [5.560394, 2.894149, 37.38978], [5.560394, 2.894149, 45.030872]]}, "structure_after_relaxing_A": {"symbols": ["O", "O", "O", "O", "O", "O", "O", "O", "O", "O", "O", "O", "O", "O", "O", "O", "O", "O", "O", "O", "O", "O", "O", "O", "O", "O", "O", "O", "O", "O", "O", "O", "O", "Nb", "Nb", "Nb", "Nb", "Nb", "Nb", "Nb", "Nb", "Nb", "Nb", "Nb", "K", "K", "K", "K", "K", "K", "K", "K", "K", "K", "K", "O", "O", "O", "O", "O", "O", "O", "O", "O", "O", "O", "O", "O", "O", "O", "O", "O", "O", "O", "O", "O", "O", "O", "O", "O", "O", "O", "O", "O", "O", "O", "O", "O", "O", "O", "O", "O", "O", "O", "Ti", "Ti", "Ti", "Ti", "Ti", "Ti", "Ti", "Ti", "Ti", "Ti", "Ti", "Ti", "Ti", "Sr", "Sr", "Sr", "Ca", "Ca", "Ca", "Sr", "Sr", "Sr", "Sr", "Ca", "Ca", "Ca"], "cell": [[5.567, 0.0, 0.0], [0.0, 5.567, 0.0], [0.0, 0.0, 46.941146]], "positions": [[1.377161, 1.385868, 46.733376], [1.390436, 1.39305, 8.038297], [1.358438, 1.40063, 16.062787], [4.173936, 1.39045, 8.039955], [4.141951, 1.376921, 16.079315], [1.367147, 4.122687, 46.830901], [1.393064, 4.17655, 8.038297], [1.356546, 4.158763, 16.069813], [4.176564, 4.17395, 8.039955], [4.14205, 4.183357, 16.084433], [0.060231, 0.039162, 2.010627], [0.000882, 0.000105, 10.048907], [0.015707, 0.010962, 18.078065], [2.730156, 2.759156, 2.023975], [2.782618, 2.783605, 10.048907], [2.749005, 2.775223, 18.07696], [1.372812, 1.426557, 4.054655], [1.390436, 1.39305, 12.059517], [1.392664, 1.396937, 20.162194], [4.188729, 1.42492, 4.012029], [4.173936, 1.39045, 12.05786], [4.161281, 1.384148, 20.085647], [1.401637, 4.217942, 4.030648], [1.393064, 4.17655, 12.059517], [1.435538, 4.228399, 20.132642], [4.167918, 4.216498, 3.992944], [4.176564, 4.17395, 12.05786], [4.157437, 4.199, 20.038826], [5.556559, 5.569609, 6.030377], [5.566118, 5.566895, 14.06847], [2.791577, 2.795922, 6.040479], [2.784382, 2.783395, 14.06847], [2.859771, 2.855883, 22.039544], [-0.010072, 0.062497, 0.073275], [0.0, 0.0, 8.039126], [0.06979, -0.003523, 16.07275], [2.7835, 2.7835, 8.039126], [2.849856, 2.778723, 16.074047], [0.00293, -0.059038, 4.066164], [0.0, 0.0, 12.058689], [1.7e-05, -0.070363, 20.09247], [2.778759, 2.718481, 3.980628], [2.7835, 2.7835, 12.058689], [2.792851, 2.715775, 20.094118], [2.786043, 5.571772, 2.011568], [2.783458, 5.56692, 10.048907], [2.797386, 5.549553, 18.064898], [-0.00442, 2.796702, 2.005634], [4.2e-05, 2.78342, 10.048907], [0.012852, 2.764819, 18.078516], [2.784129, -0.009645, 6.036675], [2.783542, 8e-05, 14.06847], [5.565466, 2.772643, 6.037195], [5.566958, 2.78358, 14.06847], [5.571816, 2.738588, 22.13731], [1.480212, 1.336845, 23.867398], [1.259803, 1.525247, 31.35744], [1.197958, 1.527598, 38.993333], [4.198844, 1.434049, 24.14006], [4.070286, 1.285665, 31.766109], [4.009846, 1.250537, 39.394024], [4.17088, 1.393211, -0.036007], [1.39467, 4.186884, 24.022777], [1.496714, 4.281335, 31.551813], [1.488212, 4.305798, 39.201865], [4.185288, 4.2118, 24.215089], [4.307197, 4.041753, 31.960482], [4.305052, 3.986441, 39.60904], [4.144824, 4.165283, 0.111512], [0.208227, 0.180115, 25.944491], [0.25712, 0.203443, 33.569234], [0.226814, 0.233927, 41.20725], [2.48814, 2.666956, 25.947235], [2.452073, 2.673395, 33.569234], [2.449037, 2.673756, 41.207993], [1.19792, 1.521318, 28.142055], [1.259803, 1.525247, 35.781029], [1.215288, 1.604964, 43.416621], [4.02633, 1.208898, 27.770626], [4.070286, 1.285665, 35.372359], [4.00888, 1.266889, 43.05013], [1.546053, 4.285067, 27.953588], [1.496714, 4.281335, 35.586656], [1.543011, 4.358803, 43.175403], [4.338175, 3.954826, 27.535446], [4.307197, 4.041753, 35.177986], [4.376036, 4.024314, 42.83926], [5.458293, 5.532977, 22.046308], [5.307091, 5.33537, 29.754874], [5.30988, 5.363557, 37.38978], [5.375797, 5.376399, 45.016432], [3.116537, 2.87855, 29.756601], [3.114927, 2.893605, 37.38978], [3.036101, 2.90464, 45.030075], [0.026843, -0.107863, 24.059798], [0.0, 0.0, 31.658961], [0.095052, 0.022199, 39.275524], [2.776571, 2.653903, 24.053857], [2.7835, 2.7835, 31.658961], [2.893204, 2.773803, 39.319893], [2.795053, 2.876433, 0.041804], [0.004878, 0.11255, 27.868657], [0.0, 0.0, 35.479507], [0.011186, -0.115251, 43.087827], [2.840367, 2.884021, 27.84432], [2.7835, 2.7835, 35.479507], [2.739371, 2.671386, 43.138288], [2.792255, 5.528876, 25.926705], [2.803211, 5.50423, 33.569234], [2.835505, 5.455575, 41.209863], [0.045005, 2.696821, 25.870511], [0.006606, 2.672851, 33.569234], [0.049579, 2.637033, 41.217256], [2.802869, -0.08563, 22.173367], [2.763342, 0.097563, 29.76241], [2.763789, 0.06277, 37.38978], [2.777831, 0.011417, 45.039903], [5.580808, 2.941854, 29.751585], [5.560394, 2.894149, 37.38978], [5.490384, 2.852463, 45.049364]]}}, "run_times": ["r²SCAN relaxation of a strained layer in the DFT code, 4 runs (20 atoms): 15 to 33 s each on 16 vCPUs (AMD EPYC).", "r²SCAN bands and permittivity of a strained layer in the DFT code, 2 runs (20 atoms): 97 to 197 s each on 16 vCPUs (AMD EPYC, Intel Xeon).", "r²SCAN, HSE06, dielectric-dependent hybrid and spin–orbit levels of a strained layer in the DFT code, 2 runs (20 atoms): 114 to 198 s each on 16 vCPUs (AMD EPYC, Intel Xeon).", "r²SCAN relaxation of the superlattice (120 atoms): 434 s on 16 vCPUs (Intel Xeon)."]}